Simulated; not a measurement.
{"formula": "SrAlBi", "space_group": "Pnma", "property": "band gap", "method": {"name": "HSE06, without phonons or spin–orbit coupling, but for the values that name the coupling", "program": "dft", "known_error": "In our tests HSE06 closed several narrow gaps, of up to 0.3 eV, and an optical one of 0.75 eV. A zero can also be false where the real crystal has a lower symmetry."}, "caution": "The crystal's structure or ground state is in some doubt; see the notes after the results.", "structure": {"cell": {"a": 8.229, "b": 4.892, "c": 9.462}, "sites": [["Sr", "4c", 0.1231, 0.25, 0.1758], ["Al", "4c", 0.4949, 0.25, 0.9371], ["Bi", "4c", 0.1622, 0.25, 0.8276]], "relaxed_in": "r²SCAN+rVV10", "starting_structure": "a guess, made by putting other elements into a known structure and scaling its cell"}, "values": {"band_gap_eV": 0.0, "band_gap_with_spin_orbit_eV": 0.0}, "ground_state": {"method": "r²SCAN+rVV10", "program": "dft", "energy_above_hull_meV_per_atom": 111, "band_gap_eV": 0.0, "band_gap_with_spin_orbit_eV": 0.0, "magnetic_order": "none"}, "notes_on_the_results": {"notes": ["The valence and conduction bands overlap, by at least 0.15 eV.", "When HSE06 is made self-consistent with spin–orbit coupling, any gap is still under 0.05 eV.", "The remaining notes are on the crystal's structure and ground state.", "The ground state's bands, in r²SCAN+rVV10, touch or overlap only slightly, and that functional can close a real gap."]}, "run_times": {"this_property": ["HSE06 single point with band energies (12 atoms, 54 k-points, bands at 14 k-points): 41 s on 16 vCPUs (AMD EPYC).", "HSE06+SOC single point with band energies (12 atoms, 54 k-points, bands at 5 k-points): 2.8 min on 32 vCPUs (AMD EPYC).", "Together these used 99 vCPU-minutes."]}}